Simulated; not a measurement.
{"formula": "Ba6PdSe5", "space_group": "C2/m", "property": "band gap", "method": {"name": "HSE06, without phonons or spin–orbit coupling, but for the values that name the coupling", "program": "dft", "known_error": "In our tests on nine compounds of Pd, Pt or Ir without moments, none an oxide, fluoride or chloride, HSE06 missed the measured gap by 0.3 eV on average, either way."}, "notes": ["HSE06's band edges were sought on its k-mesh, at points where the ground state's bands lie at or near their edges, and where its own levels pointed to a narrower gap. So a place that symmetry doesn't fix is usually taken from those bands, and is only rough.", "Coordinates of k are in the reciprocal axes of the conventional cell."], "structure": {"cell": {"a": 8.066, "b": 13.97, "c": 8.066, "beta": 109.47}, "sites": [["Ba", "4i", 0.2478, 0, 0.7514], ["Ba", "8j", 0.2482, 0.1654, 0.2485], ["Pd", "2a", 0, 0, 0], ["Se", "2d", 0, 0.5, 0.5], ["Se", "4g", 0, 0.3335, 0], ["Se", "4h", 0, 0.1678, 0.5]], "relaxed_in": "r²SCAN+rVV10", "starting_structure": "a calculated one from the Alexandria database"}, "values": {"band_gap_eV": 2.12, "gap_type": "indirect", "valence_top_at": "zone-boundary point k = (0, 0, 0.5)", "conduction_bottom_at": "zone-boundary point k = (0, 1, 0)", "least_direct_gap_eV": 2.23, "least_direct_gap_at": "near k = (0.09, 1, −0.08)", "band_gap_with_spin_orbit_eV": 2.12}, "ground_state": {"method": "r²SCAN+rVV10", "program": "dft", "energy_above_hull_meV_per_atom": 41, "band_gap_eV": 1.91, "magnetic_order": "none"}, "notes_on_the_results": {"notes": ["Spin–orbit coupling doesn't change the gap in r²SCAN on this structure, and so is taken not to change HSE06's."]}, "run_times": {"this_property": ["HSE06 single point with band energies (12 atoms, 3×3×3 k-mesh, bands at 9 k-points): 49 s on 16 vCPUs (AMD EPYC).", "r²SCAN single point, 2 runs (12 atoms): 12 s (3×3×3 k-mesh) and 24 s (96 k-points) on 4 vCPUs (AMD EPYC).", "r²SCAN single point with band energies, 2 runs (12 atoms, 3×3×3 k-mesh): 14 s (bands at 76 k-points) and 15 s (bands at 75 k-points) on 16 vCPUs (AMD EPYC).", "r²SCAN single point with band energies (12 atoms, 3×3×3 k-mesh, bands at 34 k-points): 22 s on 4 vCPUs (AMD EPYC).", "r²SCAN+SOC single point with band energies (12 atoms, 3×3×3 k-mesh, with a search for the band edges over many further k-points): 35 s on 16 vCPUs (AMD EPYC).", "Together these used 34 vCPU-minutes.", "Of these, the runs added for a study of the band edges with spin–orbit coupling (methods run: r²SCAN, r²SCAN+SOC) used 21 vCPU-minutes.", "A calculation may also rest on runs that weren't added for it."]}}